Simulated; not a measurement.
{"formula": "Ca5Ir3O12", "space_group": "P-62m", "property": "dilute substitutional solute", "of": {"solute": "Si"}, "method": {"name": "r²SCAN supercell, relaxed in a fixed cell and corrected for its strain", "program": "dft", "known_error": "In pure non-magnetic metals, plain r²SCAN missed 22 measured heats of solution by 0.13 eV on average and up to 0.5, 32 changes of volume by 0.6 Å³ and up to 3.8, with transition metals' the worst, and 18 bindings with a vacancy by 0.07 eV and up to 0.2, and all three heats at saturation were 0.3 to 0.7 eV too high; no compound was checked; no magnet was checked in this functional."}, "notes": ["An element's sites are numbered in the order in which the structure lists them.", "The values leave out spin–orbit coupling.", "The remaining notes are on the crystal's structure and ground state.", "Without a U, r²SCAN can turn an insulating oxide or halide with moments into a metal.", "The magnetic orders were compared without spin–orbit coupling, which is strong on Ir, and can change which is lowest.", "r²SCAN can give a metal moments that are too large, or that the real one lacks, and can choose the wrong order."], "caution": "The crystal's structure or ground state is in some doubt; see the notes after the results.", "values": {"replaces": "Ir", "heat_of_solution_from_its_element_eV": -6.45, "chemical_potential_of_the_replaced_atom_for_that_heat_from_its_element_eV": -1.1, "heat_of_solution_at_saturation_eV": 1.67, "change_of_volume_Å3_per_solute_atom": -7.7}, "structure": {"cell": {"a": 9.393, "c": 3.205}, "sites": [["Ca", "2c", "1/3", "2/3", 0], ["Ca", "3f", 0.285, 0, 0], ["Ir", "3g", 0.6683, 0, 0.5], ["O", "3f", 0.5381, 0, 0], ["O", "3f", 0.8018, 0, 0], ["O", "6k", 0.2058, 0.4452, 0.5]], "relaxed_in": "r²SCAN", "starting_structure": "a calculated one from the Open Quantum Materials Database"}, "ground_state": {"method": "r²SCAN", "program": "dft", "energy_above_hull_meV_per_atom": 0, "magnetic_order": "ferrimagnetic", "kind_of_order_is_decided_in_this_method": false}, "notes_on_the_results": {"notes": ["One atom of Si took the place of one of Ir or Ca or O in a ferrimagnetic supercell of 60 atoms that repeats every 9.4 Å, and the atoms were relaxed in the fixed cell. Each of 12 unlike sites was calculated.", "Its heat of solution on Ir is −6.45 eV, counted from Si (space group Fd-3m), so dissolving it gives off heat. That is for the growth of the host that favours the solute most, with a chemical potential, counted from the element at 0 K, of −1.10 eV for Ir, in equilibrium with O₂ gas at 1000 K and 1 bar and solid CaO from the Materials Project. The heat would be −6.43 eV on Ir, −3.67 eV on Ca2, −3.66 eV on Ca2, −3.28 eV on Ca1, 0.13 eV on O1, 0.16 eV on O1, 0.68 eV on O2, 0.70 eV on O2, 2.39 eV on O3, 6.10 eV on O3 and 6.11 eV on O3, in the growth that favours each. So those differences needn't be site preferences. The Si prefers the site of Ir to that of Ca2 by 3.05 eV where the host is grown poorest in Ir, the site of Ir to that of Ca2 by 2.33 eV where it is poorest in Ca, and the site of Ir to that of Ca2 by 2.42 eV where it is poorest in O. At saturation the heat on Ir is 1.67 eV, with chemical potentials, counted from the elements at 0 K, of −7.67 eV for Si and −0.65 eV for Ir, in equilibrium with O₂ gas at 1000 K and 1 bar, solid IrO₂ from the Materials Project and solid Ca₂SiO₄ from the Materials Project. The higher the heat at saturation, the less dissolves.", "With the Si on Ir, relaxing moves the nearest atoms: 6 O by 0.15 Å inwards on average. The Si stays on the site, and as nearest neighbours has 6 O at 1.75 to 1.91 Å. By the cell's stress and the host's bulk modulus, each atom of Si would shrink the crystal by 7.7 Å³, or 63% of a mean atom's volume. For the fixed cell's strain, 0.03 eV has been taken off its energy there. For a large misfit, larger cells changed the heats by up to 0.2 eV in our three tests, and may change them by more. The Si has next to no moment. It changes the crystal's net moment by −1.20 μB.", "On Ir the Si would change the volume by −7.6 Å³, and has 6 O at 1.75 to 1.91 Å. On Ca2 it would change the volume by −8.1 Å³, ends 0.63 Å off the site, and has 5 O at 1.70 to 1.80 Å. On Ca2 it would change the volume by −8.0 Å³, ends 0.63 Å off the site, and has 5 O at 1.70 to 1.80 Å. On Ca1 it would change the volume by −2.2 Å³, ends 1.00 Å off the site, and has 5 O at 1.73 to 1.79 Å. On O1 it would change the volume by +8.1 Å³, ends 1.81 Å off the site, and has 3 O at 1.63 Å.", "No site between the atoms was calculated. Each cell was relaxed again after the Si had been pushed 0.3 Å off its place, so that no symmetry could hold it. That lowered the cell's energy by 3.62 eV for the lone Si on O1, 3.68 eV for the lone Si on O1, 0.06 eV for the lone Si on O2, 0.06 eV for the lone Si on O2 and 3.70 eV for the lone Si on O3, and the results above are for those forms. A lower form may still have been missed. Zero-point motion and the entropy of vibrations are left out.", "The remaining notes are on the crystal's structure and ground state.", "The magnetic order is undecided, since the lowest states are too close to rank with confidence.", "Spin–orbit coupling takes the ground state's density of states at the Fermi level from 0.15 to 0.20 per eV per atom."]}, "run_times": {"this_property": ["Choice of a supercell: 2 s on 16 vCPUs (Intel Xeon).", "r²SCAN single point, 21 runs (spin-polarised): from 61 s (20 atoms, 648 k-points) to 12 min (60 atoms, 6×6×6 k-mesh) on 16 vCPUs (AMD EPYC), summing to 2.0 h.", "r²SCAN relaxation in a fixed cell, 42 runs (60 atoms, 3×3×3 k-mesh, spin-polarised): from 46 s (5 steps) to 5.9 min (25 steps) on 16 vCPUs, summing to 91 min.", "Together these used 56 vCPU-hours.", "Its runs, timed or not, include those on the perfect crystal, but not any shared ones behind its elements' energies and its competing phases."]}}